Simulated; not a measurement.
{"formula": "Ag2CO3", "space_group": "P2_1/m", "property": "point defect", "of": {"defect": "Li on Ag's site"}, "method": {"name": "r²SCAN supercell at one k-point, searched from several starting structures in PBEsol, corrected for its size, and set against HSE06's band edges", "program": "VASP 6.6.1, with our DFT code for the band edges and the permittivity, and pydefect 0.10.1 for the correction"}, "notes": ["An electron that might trap itself beside it wasn't sought. Only the nearest neighbours are listed, so longer bonds may be left out.", "The remaining notes are on the crystal's structure and ground state.", "r²SCAN puts Cu's and Ag's filled d levels too high, so such a compound's gap is typically 0.8 to 1.5 eV too narrow, and can close."], "caution": "Some of these results are doubtful; see the notes after them.", "structure": {"cell": {"a": 3.182, "b": 9.643, "c": 4.901, "beta": 93.57}, "sites": [["Ag", "4f", 0.2359, 0.0716, 0.2007], ["C", "2e", 0.7958, 0.25, 0.715], ["O", "2e", 0.9721, 0.25, 0.9607], ["O", "4f", 0.2915, 0.6348, 0.4066]], "relaxed_in": "r²SCAN", "starting_structure": "a measured one from the Crystallography Open Database"}, "values": {"host_band_gap_eV": 1.88, "stable_charges": [0], "transition_levels": [], "formation_energy_with_fermi_level_at_valence_band_top_eV": {"0": 0.41}, "formation_energy_with_fermi_level_in_mid_gap_eV": 0.41, "growth_for_these_energies": {"chemical_potentials_from_elements_at_0_K_eV": {"Li": -3.52, "Ag": 0.0}, "in_equilibrium_with": ["elemental Ag", "solid CO₂ from the Materials Project", "solid Li₂CO₃ from the Materials Project"]}}, "ground_state": {"method": "r²SCAN", "program": "our DFT code", "energy_above_hull_meV_per_atom": 0, "magnetic_order": "none"}, "notes_on_the_results": {"notes": ["Charges from +2 to −2 were calculated, in a supercell of 72 atoms whose images lie 9.8 Å apart. There, at one mean-value k-point, away from Γ, VASP relaxed 15 defect structures with PBEsol, and then, with r²SCAN, the best at each charge that the defect held. A relaxation stops, often at its first step in the second functional, once it is predicted to gain under 4 meV more in the first or 8 meV in the second, and that gain is counted. One that runs out of steps may have up to 50 meV left. The size correction (after Kumagai and Oba) uses a static permittivity taken as 8.9 to 16.7 by axis. In our DFT code's perturbation theory with r²SCAN a polar vibration is too near zero in frequency to fix the permittivity, and that vibration is taken as real and very soft.", "Aligned by the mean electrostatic potential, HSE06's valence-band top lies 0.78 eV below r²SCAN's, and its conduction-band bottom 0.30 eV above r²SCAN's, whose gap is 0.80 eV with the supercell's settings. Unless it is said below, a deep level stays put while those edges move, so its depth changes by that edge's shift.", "The defect is neutral at every Fermi level, with no level in the gap.", "At a charge of 0, it has 4 O at 1.99 to 2.18 Å, where Ag had 4 O at 2.22 to 2.70 Å, and lies 0.6 Å off the site.", "By these energies the crystal can't form from O₂ at 1000 K and 1 bar (−1.10 eV for O), so the growth that needs the least of that gas is taken, whether or not it is the best."], "on_the_method": {"known_error": "This sort of defect wasn't checked systematically, but donors' levels deeper than 0.1 eV were 0.4 eV from measured ones on average, and anion vacancies' 0.6 eV; formation energies were 0.5 eV off for Schottky and Frenkel pairs, nearly all in halides, and a like calculation of neutral oxygen vacancies was 0.8 eV off."}}, "run_times": {"this_property": ["Our DFT code, r²SCAN single point (12 atoms, 56 k-points): 8 s on 4 vCPUs (Intel Xeon 6975P-C).", "Our DFT code, HSE06 single point with band energies (12 atoms, 108 k-points, bands at 5 k-points): 65 s on 16 vCPUs (AMD EPYC).", "Our DFT code, r²SCAN single point with band energies (12 atoms, 135 k-points, bands at 4 k-points): 7 s on 4 vCPUs (Intel Xeon).", "Our DFT code, r²SCAN DFPT Γ-point phonons, permittivity and Born charges with their ground state (12 atoms, 96 k-points, further k-points of its own for the field's response): 5.8 min on 4 vCPUs (Intel Xeon Platinum 8375C).", "Our DFT code, r²SCAN DFPT Γ-point phonons with their ground state (12 atoms, 432 k-points): 5 s on one H100 GPU.", "pydefect, finite-size charge corrections, 12 runs: 2 to 3 s each on 4 vCPUs (AMD EPYC), summing to 29 s.", "Its runs, timed or not, include those on the perfect crystal, and any on an element, but not those behind its hull of competing phases."]}}